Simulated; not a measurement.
{"formula": "AgNO3", "space_group": "R3c", "property": "point defect", "of": {"defect": "O vacancy"}, "method": {"name": "r²SCAN supercell at one k-point, searched from several starting structures in PBEsol, corrected for its size, and set against HSE06's band edges", "program": "VASP 6.6.1, with our DFT code for the band edges and the permittivity, and pydefect 0.10.1 for the correction", "known_error": "Seven anion vacancies' levels were 0.6 eV from measured ones on average; formation energies were 0.5 eV off for Schottky and Frenkel pairs, nearly all in halides, and a like calculation of neutral oxygen vacancies was 0.8 eV off."}, "notes": ["Charges from +2 to 0 were calculated, in a supercell of 60 atoms whose images lie 9.6 Å apart. There, at one mean-value k-point, away from Γ, VASP relaxed four defect structures with PBEsol, and then, with r²SCAN, the best at each charge that the defect held. A relaxation stops, often at its first step in the second functional, once it is predicted to gain under 4 meV more in the first or 8 meV in the second, and that gain is counted. One that runs out of steps may have up to 50 meV left. The size correction (after Kumagai and Oba) uses a static permittivity of 7.4 to 7.5 by axis.", "The remaining notes are on the crystal's structure and ground state.", "r²SCAN puts Cu's and Ag's filled d levels too high, so such a compound's gap is typically 0.8 to 1.5 eV too narrow, and can close."], "caution": "Some of these results are doubtful; see the notes after them.", "values": {"host_band_gap_eV": 3.58, "stable_charges": [0], "further_charges_may_be_stable": true, "transition_levels": [], "formation_energy_with_fermi_level_at_valence_band_top_eV": {"0": 1.18}, "formation_energy_with_fermi_level_in_mid_gap_eV": 1.18, "growth_for_these_energies": {"chemical_potentials_from_elements_at_0_K_eV": {"O": -0.07}, "in_equilibrium_with": ["N₂ gas at 1000 K and 1 bar", "solid AgO from the Materials Project"]}}, "structure": {"cell": {"a": 5.155, "c": 16.388}, "sites": [["Ag", "6a", 0, 0, 0], ["N", "6a", 0, 0, 0.2246], ["O", "18b", 0.1263, 0.3981, 0.3907]], "relaxed_in": "r²SCAN", "starting_structure": "a calculated one from the Materials Project"}, "ground_state": {"method": "r²SCAN", "program": "our DFT code", "energy_above_hull_meV_per_atom": 0, "magnetic_order": "none"}, "notes_on_the_results": {"notes": ["Aligned by the mean electrostatic potential, HSE06's valence-band top lies 0.92 eV below r²SCAN's, and its conduction-band bottom 0.50 eV above r²SCAN's, whose gap is 2.16 eV with the supercell's settings. Unless it is said below, a deep level stays put while those edges move, so its depth changes by that edge's shift.", "The defect is neutral at every Fermi level, with no level in the gap.", "At a charge of 0, its nearest N (at first 1.26 Å away) moves about 0.2 Å inwards.", "By these energies the crystal can't form from N₂ and O₂ at 1000 K and 1 bar (−1.03 eV for N and −1.10 eV for O), so the growth that needs the least of those gases is taken, whether or not it is the best.", "No run was made at a negative charge, since the search stops where PBEsol shows no level of the defect's own for more electrons, so such a state isn't ruled out.", "HSE06 often makes so wide a gap too narrow, by a few tenths of an eV or, in the widest, by over 2 eV, so levels may lie further from one edge or both than is given, and one just inside the true gap may be missed. The edges' error also passes into the formation energies of charged states, and of those with a shallow or localised carrier.", "Another form of this crystal is 4 meV per atom lower, so this one may be unstable to a distortion that this supercell can't hold."]}, "run_times": {"this_property": ["Our DFT code, r²SCAN single point (10 atoms, 108 k-points): 4 s on 4 vCPUs (AMD EPYC).", "Our DFT code, HSE06 single point with band energies (10 atoms, 108 k-points, bands at 1 k-point): 16 s on 16 vCPUs (AMD EPYC).", "Our DFT code, r²SCAN single point with band energies (10 atoms, 196 k-points, bands at 4 k-points): 11 s on 4 vCPUs (Intel Xeon).", "Our DFT code, r²SCAN DFPT Γ-point phonons, permittivity and Born charges with their ground state (10 atoms, 128 k-points, further k-points of its own for the field's response): 27 s on 4 vCPUs (AMD EPYC 9R45).", "pydefect, finite-size charge corrections, 3 runs: 2 s each on 4 vCPUs (Intel Xeon), summing to 6 s.", "Its runs, timed or not, include those on the perfect crystal, and any on an element, but not those behind its hull of competing phases."]}}